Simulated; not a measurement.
{"formula": "Ba2Ag4Ga3Al", "space_group": "P-4m2", "property": "optical response and colour of a metal", "method": {"name": "r²SCAN", "program": "dft", "known_error": "In our tests on 21 metals, its reflectance near 633 nm missed the measured one by 4 percentage points in the median, but by 19 to 28 in copper, TiN and AuAl₂, and in an earlier test by 38 in VN."}, "notes": ["The spectrum is that of independent particles, without local fields or spin–orbit coupling. The free electrons' damping isn't calculated, but taken as 0.1 eV. The transitions between bands are smeared by 0.1 eV, and their lifetimes, which would smooth peaks and dips, are left out.", "A reflectance is a flat surface's at normal incidence, and the colour is that of its mirror reflection in daylight. They and ε are means over polarisations. The film is free-standing and has that mean ε, and the sunlight is AM1.5G. The sphere is far smaller than the wavelength, and a value for a range is a mean over photon energy.", "r²SCAN puts the filled d bands of Ag too high, so any transitions from them begin too low, in a true metal by some tenths of an eV.", "The lowest plasmon is taken as the first energy at which ε₁ rises through zero with an ε₂ under 2, or under 5 if that zero is sharp. The strongest peak of energy loss can lie far higher. Over 8 eV ε₁ often grazes zero, so the plasmon can be many eV wide, and another zero could have counted. Its energy hasn't been tested against measurement."], "values": {"unscreened_plasma_energy_of_free_electrons_eV": 4.29, "least_unscreened_plasma_energy_over_polarisations_eV": 2.79, "polarisation_of_plasmon_and_onset": "across c", "lowest_plasmon_eV": 9.76, "interband_onset_eV": null, "reflectance_percent": {"450 nm": 59, "550 nm": 66, "633 nm": 70, "650 nm": 69}, "permittivity_at_633_nm": {"ε1": -13, "ε2": 15}, "interband_ε2": {"0.5 eV": 83, "0.75 eV": 38, "1 eV": 31, "1.25 eV": 27, "1.5 eV": 28, "2 eV": 14, "3 eV": 5.2, "5 eV": 5.2}, "plasmonic_quality_−ε1/ε2_at_633_nm": 0.86, "colour_CIELAB": {"L*": 86, "a*": -1, "b*": 7, "C*": 7}, "sunlight_absorbed_by_an_opaque_piece_percent": 32, "daylight_through_a_10_nm_film_percent": 34, "width_of_hyperbolic_range_eV": 0.0, "absorption_of_a_small_sphere_in_water_um2_per_um3": {"400 to 700 nm": 29, "700 to 1350 nm": 4.7}, "mean_interband_ε2_from_800_to_2500_nm": 36}, "structure": {"cell": {"a": 4.613, "c": 11.038}, "sites": [["Ba", "2g", 0, 0.5, 0.2491], ["Ag", "1a", 0, 0, 0], ["Ag", "1b", 0.5, 0.5, 0], ["Ag", "2g", 0, 0.5, 0.6264], ["Ga", "1c", 0.5, 0.5, 0.5], ["Ga", "2g", 0, 0.5, 0.8793], ["Al", "1d", 0, 0, 0.5]], "relaxed_in": "r²SCAN", "starting_structure": "a calculated one from the Alexandria database"}, "ground_state": {"method": "r²SCAN", "program": "dft", "energy_above_hull_meV_per_atom": 76, "magnetic_order": "none"}, "notes_on_the_results": {"notes": ["The free electrons' plasma energy is 4.29 eV (4.9 across c and 2.8 along c). The plasmon is given for light polarised across c, where the crystal conducts best. With the transitions between bands, the lowest plasmon lies at 9.76 eV, where that polarisation's ε₁ rises through zero and ε₂, with the free electrons' part, is 1.4.", "For light polarised across c, the ε₂ of the transitions between bands is already over 1 at 0.3 eV, the lowest energy that is looked at, so no onset is given. A clear window, in which it stays under 1 just above the plasmon, is looked for only where the plasmon lies under 5 eV.", "At 633 nm, depending on the polarisation, it reflects 68% across c and 73% along c, a contrast of 5 points.", "The absorption of a small sphere of it in water has no strong, clear peak between 0.5 and 5 eV, but rises to 77 μm² per μm³ by 5 eV. The sphere's plasmon needs ε₁ near −3.5 and a small ε₂.", "From 3.29 eV to 3.77 eV, ε₁ is negative for one polarisation and positive for another, and that is the widest of several such stretches. But to count as hyperbolic it has to be larger in size than ε₂ in both, and no such range is 0.05 eV wide. Within that stretch it comes nearest at 3.60 eV, where ε is −2.5 + 4.4i across c and 1.4 + 6.7i along c."]}, "run_times": {"this_property": ["r²SCAN single point with independent-particle optics (10 atoms, 256 k-points, 128-point k-mesh for the optics, 149 bands, k·p interpolation between the k-points): 2.6 min on 4 vCPUs (AMD EPYC)."]}}